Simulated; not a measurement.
{"formula": "Cs2PtC2", "space_group": "P-3m1", "property": "point defect", "of": {"defect": "C vacancy"}, "method": {"name": "r²SCAN supercell at one k-point, searched from several starting structures in PBEsol, corrected for its size, and set against HSE06's band edges", "program": "VASP 6.6.1, with our DFT code for the band edges and the permittivity, our DFT code for the search for higher spins, and pydefect 0.10.1 for the correction"}, "notes": ["Charges from +2 to −2 were calculated, in a supercell of 50 atoms whose images lie 11.4 Å apart. There, at one mean-value k-point, away from Γ, VASP relaxed eight defect structures with PBEsol, and then, with r²SCAN, the best at each charge that the defect held. A relaxation stops, often at its first step in the second functional, once it is predicted to gain under 4 meV more in the first or 8 meV in the second, and that gain is counted. One that runs out of steps may have up to 50 meV left. The size correction (after Kumagai and Oba) uses a static permittivity of 7 to 27 by axis.", "The remaining notes are on the crystal's structure and ground state.", "In an intermetallic compound, boride, carbide or silicide of a transition metal, the gap in r²SCAN can be too wide as well as too narrow.", "With spin–orbit coupling a gap in r²SCAN is usually too narrow, so it needn't be nearer the real one than the gap without."], "caution": "Some of these results are doubtful; see the notes after them.", "structure": {"cell": {"a": 5.69, "c": 5.216}, "sites": [["Cs", "2d", "1/3", "2/3", 0.2757], ["Pt", "1a", 0, 0, 0], ["C", "2c", 0, 0, 0.3786]], "relaxed_in": "r²SCAN", "starting_structure": "a measured one from the Crystallography Open Database"}, "values": {"host_band_gap_eV": 1.93, "stable_charges": null, "transition_levels": [{"charges": "+2/+1", "above_valence_band_eV": null, "below_conduction_band_eV": null}, {"charges": "+1/0", "above_valence_band_eV": null, "below_conduction_band_eV": null}, {"charges": "0/-1", "above_valence_band_eV": 1.85, "below_conduction_band_eV": 0.08}], "formation_energy_with_fermi_level_at_valence_band_top_eV": {"+2": null, "+1": null, "0": 2.73, "-1": 4.58, "-2": 6.86}, "formation_energy_with_fermi_level_in_mid_gap_eV": 2.73, "growth_for_these_energies": {"favours_the_defect": "most", "chemical_potentials_from_elements_at_0_K_eV": {"C": -0.22}, "in_equilibrium_with": ["elemental Cs", "solid Cs₂Pt₃ from Alexandria"]}, "opposite_growth": {"chemical_potentials_from_elements_at_0_K_eV": {"C": -0.06}, "in_equilibrium_with": ["solid Cs₂Pt₃ from Alexandria", "solid CsC₈ (structure by analogy)"], "adds_to_formation_energy_eV": 0.16}, "unpaired_electrons": {"+2": 0, "+1": 1, "0": 2, "-1": 1}}, "ground_state": {"method": "r²SCAN", "program": "our DFT code", "energy_above_hull_meV_per_atom": 0, "magnetic_order": "none"}, "notes_on_the_results": {"notes": ["Aligned by the mean electrostatic potential, HSE06's valence-band top lies 0.42 eV below r²SCAN's, and its conduction-band bottom 0.17 eV above r²SCAN's, whose gap is 1.34 eV with the supercell's settings. These values leave out spin–orbit coupling, which narrows the ground state's gap by 0.41 eV. Unless it is said below, a deep level stays put while those edges move, so its depth changes by that edge's shift.", "At a charge of 0, with two unpaired electrons and 38% of the atoms' spin on one C, its nearest C (at first 1.27 Å away) moves about 0.65 Å inwards. At a charge of −1, with one unpaired electron and 40% of the atoms' spin on one C, its nearest C (at first 1.27 Å away) moves about 0.6 Å inwards. At a charge of +1, with one unpaired electron and 70% of the atoms' spin on one C and two Pt, its nearest C (at first 1.27 Å away) moves about 0.65 Å inwards. At a charge of +2, its nearest C (at first 1.27 Å away) moves about 0.6 Å inwards.", "Where a closed shell's last filled and first empty orbitals lay close in energy and were at least partly localised, our DFT code relaxed it in r²SCAN both without spin and as a triplet. For the charge of +2, where they lay 0.09 eV apart, the triplet puts a hole into the valence band, and so isn't counted as a state of the defect; its total energy is 0.21 eV higher than the closed shell's. For the charge of −2, where they lay 0.23 eV apart, the triplet puts an electron into the conduction band, and so isn't counted as a state of the defect; its total energy is 0.18 eV higher than the closed shell's. No state with opposed spins and no net moment was sought.", "The following capture's numbers are only for information, and aren't settled, since the energy of one of its two charges isn't. At a charge of +1 the defect can capture an electron from the conduction-band bottom, which frees 1.12 eV. The atoms then move, by 3.0 amu^½ Å in mass-weighted distance, and give 0.25 eV to phonons, so the emission peaks at 0.87 eV. Of that relaxation, 0.16 eV is the correction for the cell's size, mostly for the ions' polarisation beyond it. The motion and its forces are only those within the cell. By the forces that set off that motion, the phonons' mean energy is 16 meV. That makes the band 0.15 eV wide at half its height in the cold, and 0.27 eV at 300 K. The classical barrier to capture and the Huang–Rhys factor are too sensitive to the small forces that were left on the initial structure to be given. Any error in HSE06's gap passes into these energies. Stiff modes rule the phonons' mean energy, so a Huang–Rhys factor made from it would be a lower bound. In our tests in GaN, this method's emission peaks were 0.15 to 0.9 eV too low.", "This method gives each carrier all of its band edge's move from r²SCAN to HSE06, or none of it, though a carrier may really take a part. Carriers that several atoms near the defect share are given none, which may leave the calculated state too low at a charge of +2 and +1. So the energy at a charge of +2 or +1 turns on that, and isn't settled. That leaves the list of stable charges and the levels (+2/+1) and (+1/0) unsettled.", "These numbers aren't settled, and are only for information. The charges that came out stable are +2, +1, 0 and −1. With the Fermi level at the valence-band top, the formation energy came out at 1.74 eV at a charge of +2 and 1.92 eV at +1. Counted from the valence-band top, the runs put the level (+2/+1) at 0.18 eV and the level (+1/0) at 0.81 eV.", "At a charge of −2, where it isn't stable, the last carriers may be the band's own, which only so small a cell holds near the defect. The level (0/−1) lies inside r²SCAN's own conduction band, and would leave the gap if it moved with that edge to HSE06's. The level (0/−1) lies so near the conduction-band bottom that the charge −1 may not be stable. Each charge's spin was chosen at a k-point that splits degenerate levels, and in PBEsol unless another came close there or a triplet was run as above, so a higher one may be the true one."], "on_the_method": {"known_error": "This sort of defect wasn't checked systematically, but donors' levels deeper than 0.1 eV were 0.4 eV from measured ones on average, and anion vacancies' 0.6 eV; formation energies were 0.5 eV off for Schottky and Frenkel pairs, nearly all in halides, and a like calculation of neutral oxygen vacancies was 0.8 eV off."}}, "run_times": {"this_property": ["Our DFT code, r²SCAN single point, 2 runs (5 atoms): 7 s (80 k-points) and 7 s (336 k-points) on 4 vCPUs (AMD EPYC).", "Our DFT code, HSE06 single point with band energies (5 atoms, 5×5×5 k-mesh, bands at 8 k-points): 74 s on 16 vCPUs (Intel Xeon).", "Our DFT code, r²SCAN single point with band energies (5 atoms, 150 k-points, bands at 4 k-points): 7 s on 4 vCPUs (Intel Xeon).", "Our DFT code, r²SCAN DFPT Γ-point phonons, permittivity and Born charges with their ground state (5 atoms, 180 k-points, 9×9×9 k-mesh for the density and further k-points of its own for the field's response): 30 s on 16 vCPUs (AMD EPYC).", "Our DFT code, r²SCAN DFPT Γ-point phonons with their ground state (5 atoms, 750 k-points): 24 s on 16 vCPUs (AMD EPYC).", "pydefect, finite-size charge corrections, 13 runs: 2 to 4 s each on 4 vCPUs, summing to 33 s.", "Our DFT code, r²SCAN relaxation of a supercell's atoms, to compare its spins, 4 runs (49 atoms, 1 k-point): from 2.6 min (5 steps) to 23 min (spin-polarised, 4 steps) on 4 vCPUs (Intel Xeon), summing to 40 min.", "Its runs, timed or not, include those on the perfect crystal, and any on an element, but not those behind its hull of competing phases."]}}